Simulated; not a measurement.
{"formula": "Mg2Pd5Pt5", "space_group": "C2/m", "property": "relaxed structure and formation energy", "method": {"name": "r²SCAN", "program": "dft", "known_error": "On alloys and other crystals with few anions or none in our tests, it missed measured formation enthalpies by 0.05 eV per atom and volumes by 1.5% on average. Its competing phases and elements may have used any of our builds. Put on one zero, their energies agreed within 0.13 meV per atom in nine of ten, but about one magnetic run in fifty ended in another state."}, "notes": ["A learned potential took the relaxation's first steps, and DFT finished it. No distortion of lower symmetry was looked for, except any that an order of spins or orbitals brings, so the crystal may be unstable against one.", "The values with spin–orbit coupling rest on a further run, with no atom moved. All the others leave it out.", "The hull is built from a list of measured and predicted phases of these elements, in the same method. Most of those were relaxed by a learned potential and then loosely by DFT, which in a few left the potential's cell as it was.", "In our tests the cohesive energies of 22 transition metals missed by 0.4 eV per atom on average, and a compound carries its elements' errors in proportion.", "The states at the Fermi level are averaged over about 0.1 eV.", "A label such as Pd1 counts that element's sites, in the structure's order.", "The formation energy is relative to hcp Mg, fcc Pd (ferromagnetic in r²SCAN, unlike the real metal; the moments lower that metal by about 10 meV per Pd atom) and fcc Pt.", "Our list of phases has no other structure of this formula, so none was compared."], "values": {"formation_energy_eV_per_atom": -0.349, "energy_above_hull_meV_per_atom": 63, "cohesive_energy_eV_per_atom": 4.71, "band_gap_eV": 0.0, "states_at_fermi_level_per_eV_per_atom": 0.97, "unenhanced_sommerfeld_coefficient_mJ_per_K2_per_mol_of_atoms": 2.28, "density_g_per_cm3": 14.22, "volume_Å3_per_atom": 15.14, "magnetic_order": "none", "formation_energy_with_spin_orbit_eV_per_atom": -0.342, "band_gap_with_spin_orbit_eV": 0.0, "states_at_fermi_level_with_spin_orbit_per_eV_per_atom": 0.95, "dimensions_of_bonding": 3, "is_polar": false, "nearest_neighbours_Å": {"Mg–Pd": 2.7, "Mg–Pt": 2.7, "Pd–Pt": 2.73, "Pd–Pd": 2.76}, "neighbours": {"Mg": "5 Pd at 2.70 to 2.79 Å, 5 Pt (2 at 2.70, 2 at 2.75 and 1 at 2.81 Å) and 2 Mg at 2.92 Å [cuboctahedron]", "Pd1": "4 Pd (2 at 2.76 and 2 at 2.79 Å) and 8 Pt (4 at 2.77 and 4 at 2.82 Å) [cuboctahedron]", "Pd2": "2 Mg at 2.70 and 2.72 Å, 3 Pd (1 at 2.76 and 2 at 2.80 Å) and 7 Pt (3 at 2.78 and 4 at 2.79 Å) [cuboctahedron]", "Pd3": "6 Pt at 2.73 to 2.82 Å, 3 Mg (2 at 2.76 and 1 at 2.79 Å) and 3 Pd (1 at 2.79 and 2 at 2.80 Å) [cuboctahedron]", "Pt1": "4 Mg at 2.70 Å, 2 Pt at 2.75 Å and 6 Pd (2 at 2.78 and 4 at 2.79 Å) [cuboctahedron]", "Pt2": "8 Pd at 2.77 to 2.82 Å and 4 Pt (3 at 2.78 and 1 at 2.84 Å) [cuboctahedron]", "Pt3": "6 Pd (2 at 2.73, 2 at 2.79 and 2 at 2.82 Å), 3 Mg (2 at 2.75 and 1 at 2.81 Å) and 3 Pt (1 at 2.75, 1 at 2.78 and 1 at 2.84 Å) [cuboctahedron]"}, "lowest_mixture_of_other_formulas": [{"formula": "MgPd6Pt", "space_group": "Fm-3m", "share_of_atoms": 0.5, "formation_energy_eV_per_atom": -0.291, "structure_is_by_analogy": true}, {"formula": "MgPt3", "space_group": "Pm-3m", "share_of_atoms": 0.333, "formation_energy_eV_per_atom": -0.625, "structure_is_from": "the Materials Project"}, {"formula": "MgPd2Pt5", "space_group": "I4/mmm", "share_of_atoms": 0.167, "formation_energy_eV_per_atom": -0.351, "structure_is_from": "Alexandria"}], "energy_above_that_mixture_meV_per_atom": 63}, "structure": {"cell": {"a": 11.747, "b": 3.933, "c": 8.761, "beta": 116.11}, "sites": [["Mg", "4i", 0.1578, 0, 0.4999], ["Pd", "2a", 0, 0, 0], ["Pd", "4i", 0.0833, 0, 0.7508], ["Pd", "4i", 0.2486, 0, 0.2549], ["Pt", "2d", 0, 0.5, 0.5], ["Pt", "4i", 0.3333, 0, 0.9997], ["Pt", "4i", 0.4123, 0, 0.7439]], "relaxed_in": "r²SCAN", "before_relaxation": {"source": "a calculated one from the Alexandria database", "space_group": "C2/m", "cell": {"a": 11.865, "b": 3.98, "c": 8.812, "beta": 116.27}, "sites": [["Mg", "4i", 0.1579, 0, 0.4999], ["Pd", "2a", 0, 0, 0], ["Pd", "4i", 0.0834, 0, 0.751], ["Pd", "4i", 0.2489, 0, 0.2559], ["Pt", "2d", 0, 0.5, 0.5], ["Pt", "4i", 0.3332, 0, 0.9997], ["Pt", "4i", 0.4127, 0, 0.7447]]}}, "notes_on_the_results": {"notes": ["No lower state came from starting with parallel or opposed spins."]}, "run_times": {"relaxation_and_ground_state": ["The learned potential PET-MAD, first guess at the structure, which DFT may not use (12 atoms): 16 s on 4 vCPUs (AMD EPYC).", "r²SCAN single point, 2 runs (12 atoms): 21 s (200 k-points, light settings) and 37 s (54 k-points, spin-polarised) on 4 vCPUs (Intel Xeon).", "r²SCAN single point, 18 runs (12 atoms): from 7 s to 38 s (both of those: 200 k-points, spin-polarised, light settings) on 16 vCPUs, summing to 5.4 min.", "r²SCAN relaxation (12 atoms, 240 k-points, 5 steps): 9 s on 16 vCPUs (AMD EPYC).", "r²SCAN single point with band energies (12 atoms, 240 k-points, bands at 314 k-points): 33 s on 16 vCPUs (Intel Xeon).", "r²SCAN single point with density of states (12 atoms, 108 k-points, 864-point k-mesh for the density of states): 20 s on 16 vCPUs (Intel Xeon).", "r²SCAN+SOC single point with density of states (12 atoms, 108 k-points, 864-point k-mesh for the density of states): 69 s on 16 vCPUs (Intel Xeon).", "Together these used 2.1 vCPU-hours."]}}